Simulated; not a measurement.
{"formula": "YScO3", "space_group": "Ibca", "property": "point defect", "of": {"defect": "O vacancy", "site": ["O", "16f", 0.1163, 0.1082, 0.1616]}, "method": {"name": "HSE06 supercell at one k-point, with the atoms relaxed from where r²SCAN left them after a search in PBEsol, and corrected for its size, with r²SCAN's changes of energy in a larger supercell of 160 atoms", "program": "VASP 6.6.1, with our DFT code for the band gap and the permittivities, and pydefect 0.10.1 for the correction", "known_error": "Seven anion vacancies' levels were 0.5 eV from measured ones on average; those tests had no larger supercell and no relaxation in the hybrid."}, "notes": ["The remaining notes are on the crystal's structure and ground state.", "The gap in r²SCAN is typically 20 to 30% too narrow, by our tests."], "caution": "Some of these results are doubtful; see the notes after them.", "structure": {"cell": {"a": 10.187, "b": 10.213, "c": 10.293}, "sites": [["Y", "8d", 0.25, 0.0322, 0], ["Y", "8e", 0, 0.25, 0.0361], ["Sc", "8b", 0.25, 0.25, 0.25], ["Sc", "8c", 0.4626, 0, 0.25], ["O", "16f", 0.1098, 0.1505, 0.8744], ["O", "16f", 0.1163, 0.1082, 0.1616], ["O", "16f", 0.1577, 0.1224, 0.6182]], "relaxed_in": "r²SCAN", "starting_structure": "an ordered model of a disordered alloy, made by putting other elements into a structure from the Materials Project or the Crystallography Open Database and relaxing it with the learned potential PET-OMat"}, "values": {"host_band_gap_eV": 5.64, "stable_charges": [2, 1, 0, -1, -2], "further_charges_may_be_stable": true, "transition_levels": [{"charges": "+2/+1", "above_valence_band_eV": 3.35, "below_conduction_band_eV": 2.29}, {"charges": "+1/0", "above_valence_band_eV": 4.22, "below_conduction_band_eV": 1.41}, {"charges": "0/-1", "above_valence_band_eV": 5.23, "below_conduction_band_eV": 0.41}, {"charges": "-1/-2", "above_valence_band_eV": 5.58, "below_conduction_band_eV": 0.06}], "capture_of_a_carrier": {"charge_before": 1, "captures": "hole", "zero_phonon_line_eV": 3.35, "relaxation_energy_eV": 1.09, "mean_phonon_energy_meV": 54, "huang_rhys_factor": 20.3, "classical_barrier_to_nonradiative_capture_eV": 1.17, "emission_peak_if_radiative_eV": 2.26, "emission_width_at_300_K_eV": 0.65}}, "ground_state": {"method": "r²SCAN", "program": "our DFT code", "energy_above_hull_meV_per_atom": 38, "magnetic_order": "none"}, "notes_on_the_results": {"notes": ["Charges from +2 to −4 were calculated, in a supercell of 80 atoms whose images lie 10.2 Å apart. There, at one mean-value k-point, away from Γ, VASP relaxed 53 defect structures with PBEsol, and then, with r²SCAN, the best at each charge that the defect held. A relaxation stops, often at its first step in the second functional, once it is predicted to gain under 4 meV more in the first or 8 meV in the second, and that gain is counted. One that runs out of steps may have up to 50 meV left. The size correction (after Kumagai and Oba) uses a static permittivity of 14.6 to 17.7 by axis. Each of three sites of O had its own search through the charges. The numbers here are for the site O2, on which the defect costs least in r²SCAN, to within 0.1 eV, in mid-gap.", "VASP then relaxed the perfect cell and seven of the defect's structures in HSE06, on the same lattice. The perfect cell's atoms moved by up to 0.01 Å, which gained 0.01 eV, and the defect's structures were given the same moves beforehand. The valence-band top is the perfect cell's highest level, moved by r²SCAN's step from its k-point to the true top. The gap of 5.64 eV is HSE06's by our DFT code on r²SCAN's structure, plus the 0.02 eV by which relaxing widened it at the cell's k-point.", "The study in r²SCAN has these doubts. The energy at a charge of −4 turns on whether one of its orbitals shifts with a band edge from r²SCAN to HSE06, so neither that nor its levels are settled. A charge more negative than −2 would be unusual for this defect, and isn't counted. Whether a charge more negative than −2 is stable isn't known, since that turns on an energy that this method can't give. The hybrid started only from its structures, so a level beside a charge of −3 isn't settled here either.", "With r²SCAN, VASP also relaxed the states that are stable or nearly so in a larger supercell, of 160 atoms whose images lie 14.4 Å apart, and corrected them likewise. That changed their energies by +0.01 eV at +2, +0.01 eV at +1, +0.02 eV at 0, +0.04 eV at −1, +0.09 eV at −2, +0.20 eV at −3 and 0.00 eV at −4. HSE06 wasn't run in that cell, and its energies at those charges are given the same changes. A still larger cell might move a level by up to as much again, either way.", "As the Fermi level rises through the gap, the defect's charge seems to go from +2 to +1, then 0, then −1, then −2, then −3. (+2/+1) lies 3.35 eV above the valence-band top and 2.29 eV below the conduction-band bottom. (+1/0) lies 4.22 eV above the valence-band top and 1.41 eV below the conduction-band bottom. (0/−1) lies 5.23 eV above the valence-band top and 0.41 eV below the conduction-band bottom. (−1/−2) lies 5.58 eV above the valence-band top and 0.06 eV below the conduction-band bottom. (−2/−3) isn't settled, and came out 5.60 eV above the valence-band top and 0.03 eV below the conduction-band bottom.", "Counting from the valence-band top, the study from r²SCAN's energies, in HSE06's gap of 5.62 eV on r²SCAN's structure, has (+2/+1) at 3.24 eV; (+1/0) at 4.18 eV; (0/−1) at 5.08 eV; (−1/−2) at 5.44 eV; (−2/−3) at 5.49 eV; (−3/−4) at 5.56 eV. Not all of that study's levels are settled.", "At a charge of +2, its 2 nearest Sc (at first 2.12 to 2.19 Å away) move about 0.3 Å outwards, and its 2 nearest Y (at first 2.28 Å away) move about 0.25 Å outwards. At a charge of +1, with one unpaired electron and 76% of the atoms' spin on two Y and two Sc, its 2 nearest Sc (at first 2.12 to 2.19 Å away) move about 0.2 Å outwards, and its 2 nearest Y (at first 2.28 Å away) move about 0.1 Å outwards. At a charge of 0, its 2 nearest Sc (at first 2.12 to 2.19 Å away) move about 0.1 Å outwards, and its 2 nearest Y (at first 2.28 Å away) move about 0.05 Å outwards. At a charge of −1, with one unpaired electron and 41% of the atoms' spin on one Sc, its 2 nearest Sc (at first 2.12 to 2.19 Å away) move by under 0.05 Å on average, and its 2 nearest Y (at first 2.28 Å away) move by under 0.05 Å on average. At a charge of −2, with two unpaired electrons and 74% of the atoms' spin on four Sc and two Y, its 2 nearest Sc (at first 2.12 to 2.19 Å away) move by under 0.05 Å on average, and its 2 nearest Y (at first 2.28 Å away) move by under 0.05 Å on average.", "The defect's own relaxation in HSE06 gained 0.02 eV at +2, 0.03 eV at +1, 0.01 eV at 0, 0.01 eV at −1, 0.02 eV at −2, 0.02 eV at −3 and 0.03 eV at −4.", "At a charge of +1 the defect can capture a hole from the valence-band top, which frees 3.35 eV. The atoms then move, by 2.4 amu^½ Å in mass-weighted distance, and give 1.09 eV to phonons, so the emission peaks at 2.26 eV. Of that relaxation, 0.35 eV is the correction for the cell's size, mostly for the ions' polarisation beyond it. The motion and its forces are only those within the cell. By the forces that set off that motion, the phonons' mean energy is 54 meV, and so the Huang–Rhys factor is 20. That makes the band 0.57 eV wide at half its height in the cold, and 0.65 eV at 300 K. The two states' parabolas cross 1.2 eV up, which is the classical barrier to capture without light. Any error in HSE06's gap passes into these energies. Stiff modes rule the phonons' mean energy, so the Huang–Rhys factor is a lower bound. In our one test, HSE06 put the emission of C in GaN 0.6 eV too low.", "That near the conduction-band bottom, and at so high a charge, (−1/−2) and (−2/−3) may not lie in the gap at all, given the error of the correction for the cell's size. At a charge of −3 the defect has more electrons than its kind usually holds. The extra electrons may be trapped on the host's atoms beside it, and no run shows whether they would be lower if trapped far away.", "The levels on the other sites are only for information, and are from r²SCAN's energies in the first supercell, counted from HSE06's valence-band top. On O1 it costs 0.18 eV more in mid-gap, and has (+2/+1) at 3.09 eV; (+1/0) at 4.08 eV; (0/−1) at 4.97 eV; (−1/−2) at 5.33 eV; (−2/−3) at 5.45 eV. On O3 it costs 0.24 eV more in mid-gap, and has (+2/+1) at 3.06 eV; (+1/0) at 4.07 eV; (0/−1) at 5.05 eV; (−1/−2) at 5.37 eV; (−2/−3) at 5.41 eV.", "Each charge's spin was chosen at a k-point that splits degenerate levels, and in PBEsol unless another came close there, so a higher one may be the true one. An element's sites are numbered in the order in which the structure lists them.", "In the study in r²SCAN, the last electron at a charge of −1 and −2 is bound hardly more deeply, if at all, than one that traps itself in the perfect crystal, which gains 0.47 eV with its self-interaction avoided. So it may belong or pass to the host, and those charges may not be stable. HSE06 often makes so wide a gap too narrow, by a few tenths of an eV or, in the widest, by over 2 eV, so levels may lie further from one edge or both than is given, and one just inside the true gap may be missed.", "The remaining notes are on the crystal's structure and ground state.", "Another structure of this formula, one from the Materials Project in space group Pnma, lies 23 meV per atom below the crystal."]}, "run_times": {"this_property": ["Our DFT code, r²SCAN single point (40 atoms, 3×3×3 k-mesh): 17 s on 4 vCPUs (AMD EPYC).", "Our DFT code, HSE06 single point with band energies (40 atoms, 16 k-points, bands at 5 k-points): 5.4 min on 16 vCPUs (Intel Xeon).", "Our DFT code, r²SCAN single point with band energies (40 atoms, 32 k-points, bands at 4 k-points): 28 s on 4 vCPUs (Intel Xeon 6975P-C).", "Our DFT code, r²SCAN DFPT Γ-point phonons, permittivity and Born charges with their ground state (40 atoms, 3×3×3 k-mesh, further k-points of its own for the field's response): 7 s on one H100 GPU.", "pydefect, finite-size charge corrections, 82 runs: 2 to 4 s each on 4 vCPUs, summing to 4.1 min.", "Its runs, timed or not, include those on the perfect crystal, and the semilocal search for the defect's structures."]}}